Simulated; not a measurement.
{"formula": "GdDyO2(OH)2", "space_group": "Pm", "property": "effective masses", "method": {"name": "r²SCAN without spin–orbit coupling or phonons, as the bare bands' conductivity masses, averaged over each edge's carriers at 300 K", "program": "Our DFT code and BoltzTraP2 26.3.1", "known_error": "We have no test on magnets, whose masses depend strongly on the functional."}, "notes": ["A carrier's mass is the harmonic mean over directions.", "The distance to the next band is the least at one k-point, among the states within 0.1 eV of the edge.", "Spin–orbit coupling on its heavy atoms can change the masses markedly.", "Real 4f levels, which are left out, can lie within the gap, and then take the place of a band edge.", "The moments are held in their order, which a real crystal may have lost at 300 K. Another order, even of nearly the same energy, can halve or double a heavy mass.", "The remaining notes are on the crystal's structure and ground state.", "Dy is calculated as trivalent, with its 4f electrons held in the core, so their moment and levels are left out. Its PAW file is pslibrary's, regenerated with an added f projector that was set by agreement with VASP.", "The gap in r²SCAN is usually too narrow, but the 4f levels that are left out, above all Pr's and Tb's, can really lie inside a wide gap, and make the real one narrower still.", "r²SCAN can choose the wrong magnetic order, or give one to a crystal that really has none."], "structure": {"cell": {"a": 4.317, "b": 3.67, "c": 6.021, "beta": 108.86}, "sites": [["Gd", "1a", 0, 0, 0], ["Dy", "1b", 0.3342, 0.5, 0.6205], ["O", "1a", 0.4225, 0, 0.3771], ["O", "1a", 0.4298, 0, 0.8547], ["O", "1b", 0.8997, 0.5, 0.7576], ["O", "1b", 0.9184, 0.5, 0.2541], ["H", "1a", 0.6529, 0, 0.3975], ["H", "1b", 0.6917, 0.5, 0.2449]], "relaxed_in": "r²SCAN", "starting_structure": "a calculated one from the Open Quantum Materials Database"}, "values": {"electron_mass_mₑ": 0.6, "electron_masses_by_direction_mₑ": {"along b": 0.49, "along a": 0.63, "normal to the ab plane": 0.71}, "electron_density_of_states_mass_mₑ": 0.57, "effective_density_of_conduction_states_at_300_K_per_cm3": 1.1e+19, "distance_to_the_next_conduction_band_of_its_spin_eV": 0.45, "hole_mass_mₑ": 1.9, "hole_masses_by_direction_mₑ": {"along a": 1.2, "along b": 1.6, "normal to the ab plane": 12}, "hole_density_of_states_mass_mₑ": 2.5, "effective_density_of_valence_states_at_300_K_per_cm3": 9.9e+19, "distance_to_the_next_valence_band_of_its_spin_eV": 0.31}, "ground_state": {"method": "r²SCAN", "program": "our DFT code", "energy_above_hull_meV_per_atom": 2, "magnetic_order_without_the_4f_moments_of_Dy": "antiferromagnetic"}, "notes_on_the_results": {"notes": ["The magnetic cell is twice as large as the crystal's primitive cell. That folds the bands, so the next band can be the same one, brought from another wavevector."]}, "run_times": {"this_property": ["Our DFT code, r²SCAN single point with band energies, 5 runs (16 atoms, 243 k-points, spin-polarised): from 27 s (bands at 88 k-points) to 62 s (bands at 320 k-points) on 16 vCPUs (Intel Xeon), summing to 3.9 min.", "BoltzTraP2, band interpolation and Boltzmann transport (16 atoms, 10 bands, 603 irreducible k-points): 10 s on 4 vCPUs (Intel Xeon).", "Together these used 64 vCPU-minutes."]}}